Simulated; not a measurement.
{"formula": "Al4TiO8", "space_group": "C2/m", "property": "Raman spectrum", "method": {"name": "harmonic modes at Γ, from force constants, Born charges and Raman tensors by perturbation theory in r²SCAN, with Placzek's formula for a powder's areas at 532 nm and 300 K, off resonance", "program": "The DFT code, with our own scripts for the modes, their symmetries and their areas", "known_error": "In our tests on 40 insulators, half of 110 measured Raman lines were met within 1.4%, and nine in ten within 7%; the line of largest area was the one that is measured strongest in 8 of 10 crystals (whose spectra we took from memory), and no efficiency was set against a measured one."}, "notes": ["Strongest means of largest area. Widths aren't calculated, and a narrow line may stand taller.", "Only a few kinds of bond are examined in naming a mode's motion, so it may also stretch others.", "The remaining notes are on the crystal's structure and ground state.", "The gap in r²SCAN is typically 20 to 30% too narrow, by our tests."], "caution": "Some of these results are doubtful; see the notes after them.", "structure": {"cell": {"a": 11.724, "b": 2.935, "c": 9.248, "beta": 123.82}, "sites": [["Al", "4i", 0.238, 0, 0.6323], ["Al", "4i", 0.4631, 0, 0.2892], ["Ti", "2a", 0, 0, 0], ["O", "4i", 0.1047, 0, 0.6846], ["O", "4i", 0.1702, 0, 0.2259], ["O", "4i", 0.3564, 0, 0.5435], ["O", "4i", 0.439, 0, 0.0834]], "relaxed_in": "r²SCAN", "starting_structure": "a calculated one, made by putting other elements into a structure from the Materials Project or the Crystallography Open Database and relaxing it with the learned potential PET-OMat"}, "values": {"lines_allowed_by_symmetry": 18, "strongest_line_cm-1": 895, "strongest_line_percent_of_area": 32, "strongest_line_efficiency_1e-9_per_cm_per_sr": 67, "total_efficiency_1e-9_per_cm_per_sr": 210, "lines": [{"frequency_cm-1": 176, "symmetry": "Bg", "area_percent_of_strongest": 5, "kinetic_energy_and_motion": "Al 64%, O 36%"}, {"frequency_cm-1": 206, "symmetry": "Ag", "area_percent_of_strongest": 6, "kinetic_energy_and_motion": "O 80%, Al 20%"}, {"frequency_cm-1": 259, "symmetry": "Bg", "area_percent_of_strongest": 5, "kinetic_energy_and_motion": "Al 71%, O 29%"}, {"frequency_cm-1": 266, "symmetry": "Ag", "area_percent_of_strongest": 4, "kinetic_energy_and_motion": "Al 73%, O 27%"}, {"frequency_cm-1": 323, "symmetry": "Ag", "area_percent_of_strongest": 19, "kinetic_energy_and_motion": "O 76%, Al 24%"}, {"frequency_cm-1": 335, "symmetry": "Ag", "area_percent_of_strongest": 31, "kinetic_energy_and_motion": "O 62%, Al 38%"}, {"frequency_cm-1": 396, "symmetry": "Bg", "area_percent_of_strongest": "<1", "kinetic_energy_and_motion": "O 97%"}, {"frequency_cm-1": 397, "symmetry": "Ag", "area_percent_of_strongest": 6, "kinetic_energy_and_motion": "Al 52%, O 48%"}, {"frequency_cm-1": 436, "symmetry": "Bg", "area_percent_of_strongest": 44, "kinetic_energy_and_motion": "O 98%"}, {"frequency_cm-1": 460, "symmetry": "Ag", "area_percent_of_strongest": 13, "kinetic_energy_and_motion": "O 62%, Al 38%"}, {"frequency_cm-1": 540, "symmetry": "Ag", "area_percent_of_strongest": 9, "kinetic_energy_and_motion": "O 65%, Al 35%"}, {"frequency_cm-1": 565, "symmetry": "Bg", "area_percent_of_strongest": 6, "kinetic_energy_and_motion": "O 73%, Al 27%; stretches Al–O"}, {"frequency_cm-1": 576, "symmetry": "Ag", "area_percent_of_strongest": 19, "kinetic_energy_and_motion": "O 54%, Al 46%"}, {"frequency_cm-1": 658, "symmetry": "Ag", "area_percent_of_strongest": 32, "kinetic_energy_and_motion": "O 83%, Al 17%; stretches Al–O"}, {"frequency_cm-1": 736, "symmetry": "Ag", "area_percent_of_strongest": 2, "kinetic_energy_and_motion": "O 83%, Al 17%; stretches Al–O"}, {"frequency_cm-1": 807, "symmetry": "Bg", "area_percent_of_strongest": 4, "kinetic_energy_and_motion": "O 67%, Al 33%; stretches Al–O"}, {"frequency_cm-1": 807, "symmetry": "Ag", "area_percent_of_strongest": 4, "kinetic_energy_and_motion": "O 83%, Al 17%; stretches Al–O"}, {"frequency_cm-1": 895, "symmetry": "Ag", "area_percent_of_strongest": 100, "kinetic_energy_and_motion": "O 75%, Al 25%; stretches Al–O"}], "optical_modes_by_where_symmetry_allows_them": {"Raman": "12Ag + 6Bg", "infrared": "6Au + 12Bu"}, "mean_electronic_permittivity": 3.48}, "ground_state": {"method": "r²SCAN", "program": "dft", "energy_above_hull_meV_per_atom": 21, "magnetic_order": "none"}, "notes_on_the_results": {"notes": ["In the vibration at 895 cm⁻¹, with the largest move of an atom taken as 0.1 Å, the first-order changes of length include −0.06 to +0.15 Å for Al–O (1.75 to 2.00 Å long, and changing most at 1.76) and −0.09 to −0.06 Å for Ti–O (1.93 to 1.97 Å long, and changing most at 1.93).", "For the three strongest lines, the sites with at least 15% of the kinetic energy are: O4 (37%), O2 (30%) and Al2 (20%) in the Ag line at 895 cm⁻¹; O4 (96%) in the Bg line at 436 cm⁻¹; O2 (45%) and O3 (17%) in the Ag line at 658 cm⁻¹. An element's sites are numbered in the structure's order.", "With a least direct gap of only 2.92 eV in r²SCAN, the Raman strengths are rough, and in our test a gap of 1.2 eV gave ZnO the wrong strongest line. They grow fast as a gap narrows, so any error in the gap shows in them, and a laser of 2.33 eV that is near the real gap, or above it, gives other strengths, by resonance.", "A separate calculation of its harmonic spectrum, by frozen waves, found no imaginary mode at its own wavevectors."]}, "run_times": {"this_property": ["r²SCAN DFPT Γ-point phonons, permittivity and Born charges with their ground state (13 atoms, 108 k-points, further k-points of its own for the field's response): 40 s on 4 vCPUs (Intel Xeon 6975P-C).", "r²SCAN DFPT Raman tensors and χ⁽²⁾ with their ground state (13 atoms, 192 k-points, further k-points of its own for the field's response): 37 s on 16 vCPUs (AMD EPYC).", "Together these used 13 vCPU-minutes."]}}